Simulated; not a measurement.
{"formula": "Sc3ZrRh", "space_group": "C2/m", "property": "magnetic moments under pressure", "method": {"name": "r²SCAN, from cells of slightly less and more volume with the shape and atoms relaxed, at 0 K", "program": "dft", "known_error": "In our tests of r²SCAN on three strongly magnetic metals, the net moment's fall with pressure was within 12% of the measured one in two of them, but three times too small in YFe₂, and in 29 crystals whose d ln m/d ln V was 1 or more, another meta-GGA found no magnetic order in half, and typically differed by a factor of two in the rest."}, "caution": "The crystal's structure or ground state is in some doubt; see the notes after the results.", "structure": {"cell": {"a": 17.272, "b": 3.325, "c": 7.521, "beta": 102.67}, "sites": [["Sc", "4i", 0.0039, 0, 0.205], ["Sc", "4i", 0.1814, 0, 0.8818], ["Sc", "4i", 0.1952, 0, 0.3175], ["Zr", "4i", 0.4086, 0, 0.4514], ["Rh", "4i", 0.3984, 0, 0.9425]], "relaxed_in": "r²SCAN", "starting_structure": "a calculated one from the Alexandria database"}, "values": {"log_moment_slope_with_log_volume": -1.17, "hydrostatic_bulk_modulus_GPa": 79.7}, "ground_state": {"method": "r²SCAN", "program": "dft", "energy_above_hull_meV_per_atom": 67, "magnetic_order": "ferromagnetic", "kind_of_order_is_decided_in_this_method": false}, "notes_on_the_results": {"notes": ["With 2% less and more volume (steps of 0.02 in ln V), and the shape and atoms relaxed, in the same magnetic order, the pressure changes by +1.66 and −1.53 GPa, which is a bulk modulus of 79.7 GPa. Each 1% of volume changes a by 0.35%, b by 0.25% and c by 0.39%, and the angles too.", "The integral of the spin density's size, which is 0.14 μB per atom, changes by +2.28% when squeezed and by −2.40% when stretched, so d ln m/d ln V is −1.17. The net moment changes by +0.013 and −0.013 μB per formula unit.", "The remaining notes are on the crystal's structure and ground state.", "The magnetic order is undecided, since the lowest states are too close to rank with confidence. DFT often gives a metal weak moments that the real one lacks, so this one's may not be real."]}, "run_times": {"this_property": ["r²SCAN relaxation in a fixed cell, 7 runs (10 atoms, 450 k-points, spin-polarised): from 97 s (3 steps) to 3.1 min (2 steps) on 16 vCPUs (Intel Xeon), summing to 17 min."]}}